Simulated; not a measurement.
{"formula": "RbIO3", "space_group": "R3m", "property": "orbital make-up of the electronic states", "method": {"name": "r²SCAN, with Löwdin's projections of the states", "program": "our DFT code", "known_error": "In our tests on 61 crystals, our DFT code and VASP agreed within 0.05 eV on a centre and 1 point on a share nine times in ten, but another choice of orbitals often changes a share by 10 to 60% of itself, and typically moves a centre by 0.1 eV, or by 0.3 for an early metal's d and 0.7 for a metal's p."}, "notes": ["Our DFT code projects the states on free atoms' orbitals, made orthogonal by Löwdin's method, and our own script averages over energy, so counts and shares are approximate.", "A shell's centre is the mean energy of the middle 80% of its filled states, over all its element's atoms, and its marks are the means around their 10% and 90% points. Its count includes its share of the bonds, so a formally empty shell has one too.", "What a shell has below the lowest energy that is counted, as in the 2s bands of N, O and F, is left out, so its count can be short.", "Energies are from the valence-band top, and states are counted down to −12 eV, or −17 for Rb 4p. A shell may have gaps between its marks, so its centre is a mean and needn't be a level. Weight in a distant band can pull a mark far out, and the centre too.", "The shares of the highest filled and the lowest empty state are means over any states that are degenerate with them. Those within 0.3 eV can differ, since a flatter band nearby can outweigh that state.", "The rest of the states lies in shells that aren't named, such as most elements' outer s, or in no orbital, as between the atoms. Most metals' empty p shells aren't projected on, so their neighbours' counts and shares take in part of that weight.", "These states are calculated without spin–orbit coupling, which would split I 5p and Rb 4p.", "The remaining notes are on the crystal's structure and ground state.", "The gap in r²SCAN is typically 20 to 30% too narrow, by our tests.", "With spin–orbit coupling a gap in r²SCAN is usually too narrow, so it needn't be nearer the real one than the gap without."], "values": {"filled_shells": {"Rb 4p": {"electrons_per_atom": 6.0, "centre_eV": -8.95, "lower_mark_eV": -9.0, "upper_mark_eV": -8.9}, "I 5p": {"electrons_per_atom": 2.2, "centre_eV": -5.0, "lower_mark_eV": -7.5, "upper_mark_eV": -2.4}, "O 2p": {"electrons_per_atom": 5.0, "centre_eV": -2.2, "lower_mark_eV": -5.6, "upper_mark_eV": -0.8}}, "shares_within_0.3_eV_of_the_valence_band_top_percent": {"O 2p": 70, "I 5p": 15, "the rest": 14}, "shares_within_0.3_eV_of_the_conduction_band_bottom_percent": {"I 5p": 58, "O 2p": 27, "the rest": 15}, "shares_of_the_highest_filled_state_percent": {"O 2p": 61, "I 5p": 23, "the rest": 16}, "shares_of_the_lowest_empty_state_percent": {"I 5p": 59, "O 2p": 27, "the rest": 15}}, "structure": {"cell": {"a": 6.404, "c": 7.915}, "sites": [["Rb", "3a", 0, 0, 0], ["I", "3a", 0, 0, 0.4878], ["O", "9b", 0.1445, 0.8555, 0.3796]], "relaxed_in": "r²SCAN", "starting_structure": "a calculated one from the Materials Project"}, "ground_state": {"method": "r²SCAN", "program": "our DFT code", "energy_above_hull_meV_per_atom": 0, "magnetic_order": "none"}, "notes_on_the_results": {"notes": ["The highest energy at which Rb 4p holds most of the states is −8.86 eV, and the next band begins 2.70 eV above that."]}, "run_times": {"this_property": ["Our DFT code, r²SCAN single point with density of states (5 atoms, 6×6×6 k-mesh, 12×12×12 k-mesh for the density of states): 22 s on 4 vCPUs (AMD EPYC)."]}}